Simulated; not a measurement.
{"formula": "PtP2", "space_group": "Pnnm", "property": "electric field gradients and quadrupole couplings", "method": {"name": "r²SCAN", "program": "dft", "known_error": "In our tests on 74 crystals, 83 quadrupole couplings of various elements lay typically 10% from the measured ones, and within 25% four times in five, though small ones can be far off."}, "notes": ["The gradients are for atoms at rest. Vzz is the tensor's principal value of largest size.", "Spin–orbit coupling is left out, which can move the gradients at and beside Pt. In our tests it moved some heavy elements' by next to nothing, and Bi's in Bi₂Se₃ by over half."], "caution": "The crystal's structure or ground state is in some doubt; see the notes after the results.", "values": {"sites": {"Pt": {"Vzz_1e21_V_per_m2": null}, "P": {"Vzz_1e21_V_per_m2": 3.25, "asymmetry": 0.51, "Vzz_axis": "towards a neighbouring P"}}}, "structure": {"cell": {"a": 4.542, "b": 5.733, "c": 3.701}, "sites": [["Pt", "2a", 0, 0, 0], ["P", "4g", 0.1938, 0.386, 0]], "relaxed_in": "r²SCAN", "starting_structure": "a calculated one from the Alexandria database"}, "ground_state": {"method": "r²SCAN", "program": "dft", "energy_above_hull_meV_per_atom": 40, "magnetic_order": "none"}, "notes_on_the_results": {"notes": ["In 10²¹ V/m², Vzz comes out as +7.63 (asymmetry 0.64) at Pt. That isn't given as a value, since it's what is left of large parts that cancel, on which our codes have disagreed.", "By Löwdin's projections, P's p orbital along the axis of Vzz holds 1.03 electrons, and the two across it 1.25 each on average. These counts move charge from anions to cations, so they compare only between sites with like neighbours, and to about 0.03 electron. In our tests such counts followed large changes of a gradient, but not always those of about 10%.", "The remaining notes are on the crystal's structure and ground state.", "The crystal lies 40 meV per atom above another structure of this formula, a measured one (COD 9015002) in space group Pa-3.", "In r²SCAN, a gap as narrow as this crystal's is often half the real one, or less."]}, "run_times": {"this_property": ["r²SCAN single point with electric field gradients (6 atoms, 400 k-points): 7 s on 4 vCPUs (AMD EPYC).", "r²SCAN single point (6 atoms, 400 k-points): 7 s on 4 vCPUs (AMD EPYC).", "Together these used 56 vCPU-seconds."]}}